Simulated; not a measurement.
{"formula": "K2PdAs2", "space_group": "Cmcm", "property": "relaxed structure and formation energy", "method": {"name": "r²SCAN+rVV10", "program": "dft", "known_error": "On compounds with a large volume per atom in our tests, it missed measured formation enthalpies by 0.06 eV per atom and volumes by 1.7% on average. Its competing phases and elements may have used any of our builds. Put on one zero, their energies agreed within 0.13 meV per atom in nine of ten, but about one magnetic run in fifty ended in another state."}, "notes": ["A learned potential took the relaxation's first steps, and DFT finished it. No distortion of lower symmetry was looked for, except any that an order of spins or orbitals brings, so the crystal may be unstable against one.", "The hull is built from a list of measured and predicted phases of these elements, in the same method. Most of those were relaxed by a learned potential and then loosely by DFT, which in a few left the potential's cell as it was.", "In our tests the cohesive energies of 22 transition metals missed by 0.4 eV per atom on average, and a compound carries its elements' errors in proportion.", "A label such as K1 counts that element's sites, in the structure's order.", "The formation energy is relative to bcc K, fcc Pd (ferromagnetic in r²SCAN+rVV10, unlike the real metal; the moments lower that metal by about 10 meV per Pd atom) and grey As.", "Our list of phases has no other structure of this formula, so none was compared."], "caution": "Some of these results are doubtful; see the notes after them.", "structure": {"cell": {"a": 6.437, "b": 14.308, "c": 5.954}, "sites": [["K", "4c", 0, 0.2046, 0.25], ["K", "4c", 0, 0.5821, 0.25], ["Pd", "4a", 0, 0, 0], ["As", "8g", 0.1871, 0.8869, 0.25]], "relaxed_in": "r²SCAN+rVV10", "before_relaxation": {"source": "a calculated one from the Materials Project", "space_group": "Cmcm", "cell": {"a": 6.518, "b": 14.471, "c": 6.003}, "sites": [["K", "4c", 0, 0.2053, 0.25], ["K", "4c", 0, 0.5799, 0.25], ["Pd", "4a", 0, 0, 0], ["As", "8g", 0.1848, 0.8883, 0.25]]}}, "values": {"formation_energy_eV_per_atom": -0.611, "energy_above_hull_meV_per_atom": 0, "cohesive_energy_eV_per_atom": 3.09, "band_gap_eV": 0.84, "gap_is_direct": false, "least_direct_gap_eV": 0.9, "density_g_per_cm3": 4.05, "volume_Å3_per_atom": 27.42, "magnetic_order": "none", "dimensions_of_bonding": 3, "is_polar": false, "nearest_neighbours_Å": {"As–As": 2.41, "Pd–As": 2.51, "K–Pd": 3.28, "K–As": 3.3}, "neighbours": {"K1": "2 Pd at 3.28 Å, 6 As (2 at 3.30 and 4 at 3.47 Å) and 2 K at 3.66 Å", "K2": "6 As (2 at 3.44 and 4 at 3.62 Å) and 2 K at 3.66 Å", "Pd": "4 As at 2.51 Å, 2 Pd at 2.98 Å and 2 K at 3.28 Å", "As": "1 As at 2.41 Å, 2 Pd at 2.51 Å and 6 K at 3.30 to 3.62 Å"}, "lowest_mixture_of_other_formulas": [{"formula": "K5As4", "space_group": "C2/m", "share_of_atoms": 0.628, "formation_energy_eV_per_atom": -0.586, "structure_is_from": "the Materials Project"}, {"formula": "KPd5As3", "space_group": "Cmcm", "share_of_atoms": 0.335, "formation_energy_eV_per_atom": -0.469, "structure_is_from": "Alexandria"}, {"formula": "K3Pd3As2", "space_group": "R-3m", "share_of_atoms": 0.037, "formation_energy_eV_per_atom": -0.466, "structure_is_from": "OQMD"}], "energy_above_that_mixture_meV_per_atom": -68}, "notes_on_the_results": {"notes": ["Through its 4 As, Pd shares edges with 2 Pd. That count leaves out K.", "The relaxed crystal is itself among the listed phases, one from the Materials Project, and the Materials Project or the COD lists a sample in its space group.", "No moments survive from a start with parallel spins.", "The band gap is indirect, from a point near k = (0.37, 1, 0) to a point near k = (0.53, 0.05, 0.33). The least direct gap lies at the zone-boundary point k = (0.5, 0.5, 0). Here k is in the reciprocal axes of the conventional cell.", "At its size, the gap in r²SCAN+rVV10 is typically 20 to 40% too narrow, by our tests, and can be under half the real one."]}, "run_times": {"relaxation_and_ground_state": ["r²SCAN+rVV10 single point, 3 runs (10 atoms): from 16 s (192 k-points) to 20 s (36 k-points, spin-polarised) on 4 vCPUs (AMD EPYC), summing to 54 s.", "r²SCAN+rVV10 relaxation (10 atoms, 36 k-points, 6 steps): 16 s on 4 vCPUs (AMD EPYC).", "r²SCAN+rVV10 relaxation (10 atoms, 80 k-points, 2 steps): 6 s on 16 vCPUs (AMD EPYC).", "r²SCAN+rVV10 single point with band energies, 2 runs (10 atoms, 96 k-points): 8 s (bands at 36 k-points) and 13 s (bands at 98 k-points) on 16 vCPUs (AMD EPYC).", "r²SCAN+rVV10 single point with band energies (10 atoms, 96 k-points, bands at 24 k-points): 12 s on 4 vCPUs (AMD EPYC).", "Together these used 13 vCPU-minutes."]}}